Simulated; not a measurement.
{"material": "CaZn5", "structure_type": "space group P6/mmm", "space_group": "P6/mmm (191)", "method": "Plane-wave PAW DFT, on a perfect, fully ordered crystal. r²SCAN, PBEsol and RPBE each relaxed it at 0 K within its space group, and searched its primitive cell for a lower electronic or magnetic state. Each keeps its own lattice. The main method is r²SCAN, whose lattice and moments any further method takes, with no such search. Spin–orbit coupling is left out unless it's named. The linearised Boltzmann equation was solved with harmonic phonons and their couplings from density-functional perturbation theory. It leaves out thermal expansion, anharmonicity, defects, and scattering by other electrons or by spins. A mean resistivity is that of the mean conductivity. A mean free path is the Fermi surface's ρλ over the resistivity, unless it's weighted by the current.", "lab_check": "This method missed its lab check. At room temperature the main method differed from the measured phonon-limited resistivities of 10 compounds by a factor of 1.6 on average (7 too low). Studies of one compound can differ by 70%. It differed from 16 less certain values, most of which include defects' resistance, by a factor of 1.9 on average (15 too low).", "conventional_cell_by_method": {"r²SCAN": {"a_A": 5.3158, "c_A": 4.1746}, "PBEsol": {"a_A": 5.2796, "c_A": 4.1569}, "RPBE": {"a_A": 5.4814, "c_A": 4.2957}}, "primitive_cell_in_r²SCAN": {"vectors_A": [[5.3158, 0.0, 0.0], [-2.6579, 4.6036, 0.0], [0.0, 0.0, 4.1746]], "fractional_sites": [["Ca", 0.0, 0.0, 0.0], ["Zn", 0.3333, 0.6667, 0.0], ["Zn", 0.6667, 0.3333, 0.0], ["Zn", 0.5, 0.0, 0.5], ["Zn", 0.0, 0.5, 0.5], ["Zn", 0.5, 0.5, 0.5]]}, "by_method": {"r²SCAN": {"resistivity_uohm_cm": {"295 K": {"along a": 14.2, "along c": 9.25, "mean": 12.0}, "373 K": {"along a": 18.1, "along c": 11.8, "mean": 15.4}, "673 K": {"along a": 33.3, "along c": 21.7, "mean": 28.3}}, "at_295_K": {"mean_free_path_nm": {"along a": 8.82, "along c": 12.0}, "current_weighted_mean_free_path_nm": {"along a": 9.63, "along c": 13.5}}, "on_the_0_K_Fermi_surface": {"electron_phonon_coupling": 0.437, "transport_coupling": {"along a": 0.443, "along c": 0.382}, "log_mean_phonon_meV": 12.9, "squared_plasma_energy_eV2": {"along a": 35.8, "along c": 47.3}}}, "PBEsol": {"resistivity_uohm_cm": {"295 K": {"along a": 13.8, "along c": 9.28, "mean": 11.9}, "373 K": {"along a": 17.6, "along c": 11.9, "mean": 15.2}, "673 K": {"along a": 32.5, "along c": 21.9, "mean": 27.9}}, "at_295_K": {"mean_free_path_nm": {"along a": 8.82, "along c": 11.7}, "current_weighted_mean_free_path_nm": {"along a": 9.65, "along c": 13.2}}, "on_the_0_K_Fermi_surface": {"electron_phonon_coupling": 0.42, "transport_coupling": {"along a": 0.422, "along c": 0.37}, "log_mean_phonon_meV": 12.7, "squared_plasma_energy_eV2": {"along a": 35.1, "along c": 45.7}}}, "RPBE": {"resistivity_uohm_cm": {"295 K": {"along a": 18.2, "along c": 11.7, "mean": 15.4}, "373 K": {"along a": 23.3, "along c": 15.0, "mean": 19.7}, "673 K": {"along a": 42.9, "along c": 27.5, "mean": 36.2}}, "at_295_K": {"mean_free_path_nm": {"along a": 7.0, "along c": 9.28}, "current_weighted_mean_free_path_nm": {"along a": 7.7, "along c": 10.4}}, "on_the_0_K_Fermi_surface": {"electron_phonon_coupling": 0.53, "transport_coupling": {"along a": 0.519, "along c": 0.457}, "log_mean_phonon_meV": 10.7, "squared_plasma_energy_eV2": {"along a": 33.0, "along c": 45.1}}}}, "mean_resistivity_at_295_K": {"range_across_methods_as_percent_of_their_mean": 27.0, "over_copper's_in_the_same_functional": {"r²SCAN": 7.26, "PBEsol": 7.32, "RPBE": 8.25}}, "convergence_in_r²SCAN_at_295_K": {"meshes": {"electrons": [12, 12, 16], "phonons": [3, 3, 4], "scattering": [12, 12, 16]}, "compared_with": "only a scattering mesh of half the divisions", "largest_change_of_the_resistivity_along_an_axis_percent": 0.6}, "run_times": ["r²SCAN relaxation of the crystal, with a search for lower electronic states, in the DFT code (6 atoms): 48 s on 32 vCPUs (AMD EPYC 9755).", "PBEsol relaxation of the crystal, with a search for lower electronic states, in the DFT code (6 atoms): 20 s on 32 vCPUs (AMD EPYC).", "RPBE relaxation of the crystal, with a search for lower electronic states, in the DFT code (6 atoms): 36 s on 32 vCPUs (Intel Xeon).", "r²SCAN phonons and phonon-limited resistivity, in the DFT code, 2 runs (6 atoms): 545 to 1,184 s each on 32 vCPUs (AMD EPYC, AMD EPYC 9755).", "PBEsol phonons and phonon-limited resistivity, in the DFT code, 2 runs (6 atoms): 304 to 428 s each on 32 vCPUs (AMD EPYC).", "RPBE phonons and phonon-limited resistivity, in the DFT code, 2 runs (6 atoms): 310 to 812 s each on 32 vCPUs (AMD EPYC)."]}